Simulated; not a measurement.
{"material": "amorphous W₅₂Zr₄₈", "nominal_atomic_percent": {"W": 52.0, "Zr": 48.0}, "how_its_cells_were_made": "The learned potential PET-MAD-S 1.6 cooled 6 melts of about 100 atoms (starting temperature 2500 to 2900 K) at 20 to 23 K/ps, with its pressure corrected to DFT's, to 45% of their starting temperature, and then to 300 K in a few ps. VASP, in r²SCAN at one k-point, without spin, then relaxed each glass's atoms and volume at 0 K. So fast a quench leaves more disorder than a real glass has, and the composition may really crystallise or unmix.", "cell": "Number 4 of 6. One cell's values scatter about the glass's.", "atoms_in_the_cell": {"W": 52, "Zr": 48}, "structure": {"method": "A learned potential's quench, relaxed in r²SCAN by VASP.", "cubic_cell_side_angstrom": 12.515, "positions_angstrom": {"W": [[5.55, 12.03, 4.8], [3.14, 10.46, 4.69], [9.26, 5.52, 2.83], [11.91, 10.3, 9.04], [10.91, 1.59, 4.46], [7.72, 3.09, 8.88], [7.82, 1.09, 4.2], [7.23, 5.69, 8.37], [10.29, 12.42, 0.36], [4.5, 9.35, 10.24], [9.49, 4.9, 9.96], [6.95, 9.23, 11.36], [8.48, 7.95, 3.49], [2.88, 8.03, 5.4], [2.9, 2.99, 2.03], [11.27, 9.78, 6.45], [3.37, 2.2, 9.04], [1.14, 2.85, 7.47], [0.19, 11.64, 11.72], [11.86, 2.07, 11.71], [3.68, 3.38, 6.4], [0.3, 8.03, 7.34], [10.36, 6.96, 11.88], [11.94, 5.23, 10.95], [2.88, 4.85, 8.55], [10.04, 12.15, 2.91], [7.86, 6.56, 5.83], [8.21, 7.19, 10.47], [5.28, 3.93, 8.7], [0.06, 7.78, 9.98], [7.81, 10.7, 3.77], [9.44, 4.7, 7.22], [10.55, 9.61, 3.82], [1.73, 9.71, 10.06], [0.5, 8.64, 4.57], [8.18, 11.7, 11.27], [4.06, 7.96, 3.08], [9.76, 2.21, 2.1], [9.66, 11.7, 5.56], [5.94, 1.4, 10.36], [9.19, 3.79, 4.57], [3.83, 3.73, 11.23], [10.73, 12.48, 10.24], [3.68, 4.7, 4.12], [7.19, 11.25, 6.61], [6.48, 8.86, 1.91], [1.16, 3.44, 10.22], [12.05, 10.56, 1.63], [6.33, 11.31, 9.35], [1.9, 9.45, 2.55], [8.74, 9.05, 5.96], [11.54, 3.54, 6.07]], "Zr": [[5.44, 11.32, 12.14], [10.53, 9.62, 11.32], [6.6, 3.85, 5.91], [10.83, 6.64, 5.25], [4.89, 10.86, 2.43], [7.22, 3.47, 2.11], [8.98, 9.85, 1.21], [8.98, 1.89, 6.56], [9.92, 7.45, 8.24], [5.93, 8.92, 4.99], [5.23, 6.6, 10.26], [11.28, 7.45, 2.09], [6.72, 4.28, 11.33], [1.86, 6.4, 2.71], [2.91, 7.68, 8.31], [11.72, 0.36, 7.09], [5.0, 1.74, 0.56], [5.71, 1.16, 7.36], [10.94, 2.7, 9.01], [10.09, 4.39, 0.42], [3.6, 12.04, 9.71], [0.7, 8.3, 0.09], [1.51, 10.49, 7.12], [11.91, 4.23, 3.18], [1.1, 4.25, 0.51], [12.37, 5.39, 8.21], [6.23, 6.03, 3.53], [2.81, 0.5, 6.46], [4.86, 6.24, 6.52], [4.09, 8.3, 0.35], [2.72, 0.15, 2.82], [0.04, 1.18, 1.85], [8.45, 0.5, 8.73], [9.14, 10.34, 8.64], [2.25, 1.38, 12.04], [8.72, 2.01, 11.55], [7.46, 0.27, 1.57], [4.4, 5.2, 1.01], [1.45, 2.43, 4.53], [0.19, 11.67, 4.4], [7.68, 6.74, 0.7], [4.87, 2.14, 3.92], [2.53, 10.85, 0.2], [1.49, 5.51, 5.78], [6.73, 8.52, 8.15], [0.89, 0.61, 9.37], [4.51, 10.42, 7.26], [2.28, 6.24, 10.99]]}}, "density": {"method": "The volume that VASP's r²SCAN gave after the learned potential's quench.", "known_error": "Against 31 measured amorphous metals it was 3% high on average, and its root-mean-square error in a change was 9%.", "g_per_cm3": 11.8}, "resistivity": {"method": "Calculated by the Kubo–Greenwood formula, in r²SCAN without spin, by our plane-wave PAW DFT code, at 500 eV on a shifted 3×3×3 mesh. The formula's delta function is broadened to a half-width of 0.1 eV at 1/e of its height. The conductivity is averaged over the axes. The structure is VASP's relaxed one, with no thermal motion, so the temperature enters only by the Fermi function. Spin–orbit coupling, localisation beyond the cell, and a real sample's impurities, voids and surfaces are left out.", "known_error": "It narrowly missed our bar on 93 measured amorphous metals with under 40% of Mn, Fe and Co. It was about 10% low on average, and the root-mean-square error of the logarithm was 26% (32% among films), against 53% for one constant. By a split made afterwards, the 71 that are based on transition metals give 21% against 28%, with 83% of clearly different pairs in the right order, where our bar is 85%. All ten that measure over 300 µΩ cm came out at 0.4 to 0.7 of that. Only one of the 93 held nitrogen, and none was a boride or phosphide of an early transition metal.", "at_300_k_microohm_cm": 149.0, "at_other_broadenings_microohm_cm": {"0.05 eV": 160.0, "0.2 eV": 148.0, "0.4 eV": 142.0}, "notes_on_the_results": {"cautions": ["Among the checked alloys that were calculated at 100 to 200 µΩ cm, one constant did as well as this method (22%), so a small difference from another such alloy may not be real."]}}, "density_of_states": {"method": "Our sums over the same levels, in r²SCAN without spin, by our plane-wave PAW DFT code, each broadened by exp(−x²/s²) with s = 0.15 eV, and counting both spins.", "known_error": "It wasn't checked against measurements. A measured Sommerfeld coefficient is larger than the bare one, by the electrons' coupling to vibrations and spins.", "at_the_fermi_level_per_ev_and_atom": 0.88}, "run_times": ["r²SCAN ground state and Kubo–Greenwood sums in our DFT code (100 atoms): 453 s on 16 vCPUs (AMD EPYC)."]}